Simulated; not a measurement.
{"formula": "Nb2RuPdSn2", "space_group": "I-42d", "property": "electronic permittivity and Born charges", "method": {"name": "HSE06 perturbation theory, with the ions held, on the structure from r²SCAN", "program": "dft", "known_error": "In our tests of HSE06 on 19 crystals without moments, the electronic permittivity was typically 2% from the measured one, and at worst 35% too low."}, "notes": ["The structure's stability wasn't tested in HSE06.", "The values leave out spin–orbit coupling.", "The remaining notes are on the crystal's structure and ground state.", "In an intermetallic compound, boride, carbide or silicide of a transition metal, the gap in r²SCAN can be too wide as well as too narrow."], "caution": "Some of these results are doubtful; see the notes after them.", "structure": {"cell": {"a": 6.203, "c": 12.373}, "sites": [["Nb", "8d", 0.2377, 0.25, 0.125], ["Ru", "4a", 0, 0, 0], ["Pd", "4b", 0, 0, 0.5], ["Sn", "8d", 0.7477, 0.25, 0.125]], "relaxed_in": "r²SCAN", "starting_structure": "a calculated one from the Open Quantum Materials Database"}, "values": {"electronic_permittivity": null, "refractive_index": null, "principal_refractive_indices": null, "birefringence": null, "reflectance_below_the_gap": null, "electronic_polarisability_Å3_per_formula_unit": null, "electronic_permittivity_tensor": null, "born_charges_e": null}, "ground_state": {"method": "r²SCAN", "program": "dft", "energy_above_hull_meV_per_atom": 2, "magnetic_order": "none"}, "notes_on_the_results": {"notes": ["Those differ slightly, which adds to the error of any difference between the runs, and can by itself fail a check.", "The numbers that follow are only as calculated, and are too unsure to count as results. The response to a field didn't converge with the k-points of our usual mesh, and no finer one was run.", "Electronic permittivity ε∞, with the ions held: 20.52 in the plane of a and b and 20.64 along c, with a mean of 20.56. Well below the gap and above the vibrations, the mean gives a refractive index of 4.535, and the birefringence is 0.013, with the higher index for a field along c.", "Born charges in e, as means over directions: Nb +4.56 (principal values +3.70, +4.37 and +5.61), Ru −7.70, Pd −4.35, Sn +1.46.", "Where the gap without exact exchange is narrow or closed, as it is here, HSE06's electronic permittivity can be far off."]}, "run_times": {"this_property": ["HSE06 single point (12 atoms, 32 k-points): 19 s on 16 vCPUs (Intel Xeon).", "HSE06 DFPT permittivity and Born charges with their ground state (12 atoms, 32 k-points): 20 min on 16 vCPUs (Intel Xeon).", "r²SCAN DFPT permittivity and Born charges with their ground state (12 atoms, 32 k-points): 4.0 min on 4 vCPUs (Intel Xeon).", "r²SCAN DFPT permittivity and Born charges with their ground state (12 atoms, 5×5×5 k-mesh, 7×7×7 k-mesh for the density and further k-points of its own for the field's response): 76 s on 16 vCPUs (Intel Xeon).", "Together these used 6.0 vCPU-hours."]}}